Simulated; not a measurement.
{"property": "core-level binding energies and their shifts (XPS)", "molecule": "AsH2(tBu)", "molecule_name": "(tert-butyl)arsine", "structure_from": "One conformer of a single free molecule, which r²SCAN+rVV10 in our DFT code relaxed from the learned potential OrbMol's. Some such vapours are largely dimers, and some of these compounds may never have been made.", "series": ["Core levels of compounds of As, as free molecules, changing the ligands"], "definition": "A binding energy is the energy that takes one electron out of that atom's core shell, with the other electrons relaxed and the nuclei held, as in the main line of an X-ray photoelectron spectrum (XPS). It counts from the vacuum level. A shift is this line less the other, so that a positive one is a higher binding energy. Its initial-state part is the change in the depth of the shell's Kohn–Sham level without a hole, and its final-state part is the rest, which is negative where the hole is better screened. Satellites, multiplets and vibrations are left out.", "method": "Plane-wave PAW DFT in VASP 6.6.1, in r²SCAN, HSE06, RPBE and PBEsol, all on that one structure, with a cutoff of 450 eV, real-space projectors, Gaussian smearing of 0.05 eV and a cube 15 Å wide, with the Coulomb kernel cut off. The PAW files are As_GW, H and C. Each energy is the difference of two self-consistent total energies, with and without the hole (ΔSCF). The hole is spherical and has no spin, and the rest of the core is frozen. The runs have no spin. The electron leaves the molecule. With a hole the bands' fillings are held, with few or no empty bands, so VASP's warnings of too few bands and of their order are expected. The energy is minimised until a step gains under 3 meV, or for at most 40 steps (twice, if those still gain over 30), in PBEsol from the ground state's orbitals, and then in each other functional from the last one's. That aims at the state which grows out of the ground state, though where the hole pulls an empty level down, electrons can drift into it. Charges are Bader's, from critic2, and count the hole's own. They're only a rough guide to a shift, since a hole makes its atom's basin swell, and the border between two atoms of one element moves easily.", "scale": "The calculation gives only differences, so each functional is made to match one measured line of each element, which no shift depends on: As 3d5/2 at 41.7 eV from the Fermi level in arsenic (as given by the X-Ray Data Booklet), with HSE06 made to match r²SCAN on AsH3 gas instead; C 1s at 290.84 eV in CH4 gas (as given by Wang and Chong, 2025). ", "known_errors": "Our lab check was on free molecules. r²SCAN missed 90 measured shifts between two gases or two atoms of one by 0.14 eV on average, or 7% of their mean size (HSE06 by 0.16 eV, RPBE by 0.21 eV and PBEsol by 0.17 eV), and by 0.8 at most, and had the right sign in 86 of the 86 of 0.2 eV or more. That met our own marks. It didn't cover all of this molecule's elements. The scale of As is set in a metallic crystal, and carries over to other materials less well. On such scales r²SCAN's binding energies of gases were off from measurements by -0.1 to +0.1 eV for Sn, -1.2 to -0.3 eV for Ti, -1.1 to -0.3 eV for Cr, +0.3 to +0.4 eV for Fe and +0.2 to +0.9 eV for Co (at most 0.3%), and no other element was tested. A distance between such a line and another element's has that error too, and shifts between like compounds should be surer. On the molecules by which we chose the PAW files, r²SCAN's shifts differed on average from those of all-electron PySCF, whose whole core relaxes, by 0.07 eV for As (3%; 3 molecules; 0.03 eV in the final-state part alone) and 0.05 eV for C (1%; 10 molecules; 0.03 eV in the final-state part alone). A line also depends on its structure: bonds 0.02 Å shorter moved one molecule's Hf 4f by 0.22 eV.", "lines": [{"line": "As 3d5/2", "atom": "As1", "which_is": "As bonded to 2 H and C", "atoms_like_it_with_itself": 1, "bond_lengths_ang": {"H": [1.52, 1.52], "C": [2.01]}, "binding_energy_eV": {"r²SCAN": 47.93, "HSE06": 47.96, "RPBE": 47.9, "PBEsol": 47.91}, "shifts": [{"from": "free AsH3's As bonded to 3 H", "eV": {"r²SCAN": -1.02, "HSE06": -0.99, "RPBE": -1.02, "PBEsol": -0.99}, "initial-state_part_in_r²SCAN_eV": -0.38, "final-state_part_in_r²SCAN_eV": -0.64}], "in_r²SCAN": {"bader_charge_without_and_with_the_hole_e": [0.68, 0.54]}}, {"line": "C 1s", "atom": "C2", "which_is": "C bonded to 3 H and C", "atoms_like_it_with_itself": 3, "bond_lengths_ang": {"H": [1.09, 1.09, 1.1], "C": [1.53]}, "binding_energy_eV": {"r²SCAN": 290.5, "HSE06": 290.51, "RPBE": 290.46, "PBEsol": 290.53}, "shifts": [{"from": "free CH4's C bonded to 4 H", "eV": {"r²SCAN": -0.34, "HSE06": -0.33, "RPBE": -0.38, "PBEsol": -0.31}, "initial-state_part_in_r²SCAN_eV": 0.45, "final-state_part_in_r²SCAN_eV": -0.79}], "in_r²SCAN": {"bader_charge_without_and_with_the_hole_e": [-0.04, -1.13], "range_of_the_like_atoms'_initial-state_shifts_from_this_one_eV": [-0.07, 0.0]}}, {"line": "C 1s", "atom": "C3", "which_is": "C bonded to 3 C and As", "atoms_like_it_with_itself": 1, "bond_lengths_ang": {"C": [1.52, 1.53, 1.53], "As": [2.01]}, "binding_energy_eV": {"r²SCAN": 290.61, "HSE06": 290.66, "RPBE": 290.56, "PBEsol": 290.78}, "shifts": [{"from": "free CH4's C bonded to 4 H", "eV": {"r²SCAN": -0.23, "HSE06": -0.18, "RPBE": -0.28, "PBEsol": -0.06}, "initial-state_part_in_r²SCAN_eV": 1.35, "final-state_part_in_r²SCAN_eV": -1.58}], "in_r²SCAN": {"bader_charge_without_and_with_the_hole_e": [-0.18, -1.09]}}], "agreement_of_the_functionals": {"shifts_whose_sign_they_agree_on": 2, "shifts_whose_sign_they_disagree_on": 0, "other_shifts_within_0.1_eV_of_zero_in_one_or_more": 1, "their_mean_span": "0.11 eV, or 20% of the shifts' mean size"}, "structure": {"about": "In Å. The atoms with lines are numbered.", "atoms": ["As1 0.00 0.00 0.00", "C2 -2.64 -1.07 -0.05", "C3 -1.92 0.16 -0.58", "H 0.37 1.44 -0.33", "H -0.26 0.35 1.46", "C -1.92 0.17 -2.10", "C -2.57 1.43 -0.04", "H -1.39 1.04 -2.50", "H -2.95 0.21 -2.47", "H -1.45 -0.73 -2.51", "H -2.64 -1.11 1.04", "H -3.69 -1.06 -0.39", "H -2.19 -1.99 -0.42", "H -2.06 2.33 -0.39", "H -3.61 1.48 -0.38", "H -2.57 1.45 1.05"]}, "run_times": ["the ground state of a molecule in VASP, in PBEsol and then RPBE and then r²SCAN and then HSE06 (16 atoms): 177 s on 16 vCPUs (AMD EPYC).", "a core hole of a molecule in VASP, in PBEsol and then RPBE and then r²SCAN and then HSE06, 3 runs (16 atoms): 105 to 144 s each on 16 vCPUs (AMD EPYC, Intel Xeon)."]}